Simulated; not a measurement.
{"material": "amorphous Al₅₀Y₅₀ oxynitride with 29% N", "nominal_atomic_percent": {"Al": 21.64, "N": 16.45, "O": 40.26, "Y": 21.64}, "how_its_cells_were_made": "The learned potential PET-MAD-S 1.6 cooled 6 melts of about 97 atoms (starting temperature 3600 to 4100 K) at 79 to 91 K/ps, with its pressure corrected to DFT's, to 45% of their starting temperature, and then to 300 K in a few ps. VASP, in r²SCAN+rVV10 without spin, then relaxed each glass's atoms and volume at 0 K. Springs kept the hot anions from pairing. So fast a quench leaves more disorder than a real glass has, and the composition may really crystallise or unmix.", "cell": "Number 2 of 6. One cell's values scatter about the glass's.", "atoms_in_the_cell": {"Al": 21, "N": 16, "O": 39, "Y": 21}, "structure": {"method": "A learned potential's quench, last relaxed in r²SCAN+rVV10 by our DFT code.", "cubic_cell_side_angstrom": 10.965, "positions_angstrom": {"Al": [[1.65, 4.96, 10.2], [9.09, 9.8, 1.21], [0.56, 0.2, 1.88], [9.36, 6.21, 6.66], [6.7, 0.36, 5.73], [3.69, 7.48, 6.83], [3.98, 2.6, 5.32], [6.49, 8.11, 5.38], [7.29, 9.91, 3.07], [3.11, 10.69, 8.57], [5.3, 5.77, 1.38], [6.93, 3.33, 0.19], [4.62, 5.24, 9.32], [7.77, 5.13, 8.87], [4.64, 7.79, 3.7], [1.14, 1.61, 6.56], [5.48, 9.79, 7.96], [9.26, 0.86, 7.36], [1.7, 8.94, 3.71], [3.49, 4.86, 3.43], [1.13, 6.25, 5.08]], "N": [[1.67, 6.73, 10.85], [3.49, 9.29, 3.76], [2.45, 4.11, 2.06], [3.2, 4.09, 9.66], [4.11, 6.37, 2.64], [6.09, 4.67, 8.4], [6.42, 9.65, 6.4], [1.63, 0.24, 7.69], [3.68, 9.13, 7.7], [6.69, 9.45, 9.28], [8.85, 4.6, 7.43], [6.45, 8.42, 3.55], [7.82, 7.02, 6.0], [2.37, 1.72, 5.18], [5.19, 1.26, 5.37], [4.9, 7.09, 5.52]], "O": [[1.05, 7.32, 3.72], [1.89, 1.23, 1.39], [9.91, 1.38, 8.86], [0.87, 3.17, 7.29], [10.49, 5.68, 5.41], [8.32, 4.15, 10.32], [0.37, 3.81, 10.87], [10.26, 10.95, 0.69], [6.31, 2.13, 10.06], [0.91, 9.71, 5.09], [2.23, 4.9, 4.77], [4.58, 3.61, 3.98], [1.28, 9.61, 2.14], [8.11, 6.81, 9.33], [3.75, 6.44, 8.28], [9.57, 10.14, 6.89], [10.84, 0.96, 3.24], [7.6, 1.32, 6.97], [10.13, 7.46, 7.63], [1.94, 7.09, 6.42], [7.37, 3.78, 4.7], [4.75, 0.45, 8.52], [7.59, 0.35, 4.15], [5.46, 4.03, 0.98], [2.69, 10.36, 10.25], [6.99, 6.28, 1.56], [4.26, 3.65, 6.7], [0.67, 5.38, 8.77], [7.76, 2.75, 1.64], [10.42, 3.68, 3.4], [9.09, 9.36, 2.99], [5.0, 6.43, 10.65], [4.84, 1.11, 1.55], [7.41, 10.34, 1.33], [10.09, 5.96, 1.65], [10.28, 1.54, 6.0], [0.18, 9.13, 9.37], [4.79, 9.13, 0.49], [8.99, 8.21, 0.57]], "Y": [[9.42, 3.6, 5.34], [9.93, 10.66, 4.65], [6.32, 2.4, 3.29], [3.45, 10.37, 1.67], [3.49, 10.68, 5.54], [10.47, 7.18, 9.99], [0.55, 0.18, 9.81], [5.98, 0.1, 10.74], [3.5, 2.84, 0.64], [8.56, 7.08, 2.73], [6.83, 7.87, 10.85], [10.32, 3.59, 8.84], [3.35, 7.98, 10.1], [1.36, 6.09, 1.92], [9.67, 3.87, 1.37], [0.71, 8.97, 7.2], [5.77, 2.43, 7.94], [6.23, 5.2, 6.09], [8.17, 8.61, 7.75], [1.35, 2.67, 3.38], [2.37, 4.7, 7.38]]}}, "density": {"method": "The volume that VASP's r²SCAN+rVV10 gave after the learned potential's quench.", "known_error": "It was 4% from the measured density (root mean square) in 45 oxide glasses and dense films.", "g_per_cm3": 4.13}, "thermal_conductivity": {"method": "Calculated by the harmonic theory of Allen and Feldman, in r²SCAN+rVV10 without spin, by our plane-wave PAW DFT code. That relaxed the cell's atoms again at its volume, to 0.003 eV/Å, and found its force constants by perturbation theory, at 500 eV and Γ. They were interpolated to 4×4×4 wavevectors, with the long-ranged forces of the Born charges. A mode's diffusivity sums its couplings to the others by the heat flux, and we gave that sum's delta function a Gaussian's standard deviation of 1.3 meV, which is four spacings of the lower half of the modes. The modes have Bose–Einstein statistics, and the structure is frozen at every temperature. Anharmonicity, the long free paths of sound waves, any electrons' heat and a film's interfaces are left out.", "known_error": "It usually reads low, and it failed its check on films. For about 55 bulk oxide glasses at room temperature, it gave a median 0.8 of the measured value, and 0.65 to 1.1 for eight in ten. About a quarter of those were measured as diffusivities, which we multiplied by our own heat capacities. For 19 oxide and nitride films the median was 0.8 too, but that range was 0.5 to 1.6, and it predicted the changes between one laboratory's films no better than assuming none. In–Zn and In–Ga–Zn oxides read 0.45 to 0.75, and no oxide of Hf or Zr could be checked. Other temperatures are nearly unchecked, and the cold values can be much lower still, as Si₃N₄'s was at 100 K.", "at_300_k_w_per_m_k": 0.875, "along_x_y_and_z_at_300_k_w_per_m_k": [0.908, 0.837, 0.881], "by_temperature_w_per_m_k": {"100 K": 0.422, "150 K": 0.597, "200 K": 0.723, "250 K": 0.812, "300 K": 0.875, "400 K": 0.956, "500 K": 1.0, "600 K": 1.03}}, "dielectric_response": {"method": "Perturbation theory in r²SCAN+rVV10 by our DFT code, on a shifted 2×2×2 mesh, with the ions' part from the harmonic modes at Γ. One soft mode can dominate that part in a cell.", "known_error": "These weren't themselves checked against measurements. In 356 oxide cells both constants were a median 2% above those of a method in VASP, whose static constant erred by about 25% against measured oxides. That one was 1.6 to 1.8 times too high for five of nine films with much La or Zr, and only 0.4 to 0.6 of the four highest measured constants, those of Nb₂O₅, SrTa₂O₆, LaLuO₃ and a bismuth borate.", "electronic_dielectric_constant": 3.86, "static_dielectric_constant": 14.0, "mean_born_charges_e": {"Al": 2.49, "N": -2.57, "O": -2.23, "Y": 3.61}}, "run_times": ["r²SCAN+rVV10 relaxation, perturbation theory with a field and Allen–Feldman sums in our DFT code (97 atoms): 437 s on 16 vCPUs (AMD EPYC)."]}